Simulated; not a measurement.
{"formula": "LaPd9Sn2", "space_group": "P4/mmm", "property": "optical response and colour of a metal", "method": {"name": "r²SCAN", "program": "dft", "known_error": "In our tests on 21 metals, its reflectance near 633 nm missed the measured one by 4 percentage points in the median, but by 19 to 28 in copper, TiN and AuAl₂, and in an earlier test by 38 in VN."}, "notes": ["The spectrum is that of independent particles, without local fields or spin–orbit coupling. The free electrons' damping isn't calculated, but taken as 0.1 eV. The transitions between bands are smeared by 0.1 eV, and their lifetimes, which would smooth peaks and dips, are left out.", "A reflectance is a flat surface's at normal incidence, and the colour is that of its mirror reflection in daylight. They and ε are means over polarisations. The film is free-standing and has that mean ε, and the sunlight is AM1.5G. The sphere is far smaller than the wavelength, and a value for a range is a mean over photon energy.", "r²SCAN misplaces the f levels of La, so the transitions from or to them are unreliable.", "The lowest plasmon is taken as the first energy at which ε₁ rises through zero with an ε₂ under 2, or under 5 if that zero is sharp. The strongest peak of energy loss can lie far higher. Over 8 eV ε₁ often grazes zero, so the plasmon can be many eV wide, and another zero could have counted. Its energy hasn't been tested against measurement."], "values": {"unscreened_plasma_energy_of_free_electrons_eV": 2.83, "least_unscreened_plasma_energy_over_polarisations_eV": 2.38, "polarisation_of_plasmon_and_onset": "across c", "lowest_plasmon_eV": 20.92, "interband_onset_eV": null, "reflectance_percent": {"450 nm": 55, "550 nm": 60, "633 nm": 60, "650 nm": 60}, "permittivity_at_633_nm": {"ε1": -1.6, "ε2": 27}, "interband_ε2": {"0.5 eV": 30, "0.75 eV": 31, "1 eV": 36, "1.25 eV": 51, "1.5 eV": 34, "2 eV": 27, "3 eV": 12, "5 eV": 8.3}, "plasmonic_quality_−ε1/ε2_at_633_nm": 0.06, "colour_CIELAB": {"L*": 82, "a*": -2, "b*": 4, "C*": 5}, "sunlight_absorbed_by_an_opaque_piece_percent": 41, "daylight_through_a_10_nm_film_percent": 18, "width_of_hyperbolic_range_eV": 0.0, "absorption_of_a_small_sphere_in_water_um2_per_um3": {"400 to 700 nm": 15, "700 to 1350 nm": 3.6}, "mean_interband_ε2_from_800_to_2500_nm": 37}, "structure": {"cell": {"a": 4.097, "c": 12.068}, "sites": [["La", "1a", 0, 0, 0], ["Pd", "1c", 0.5, 0.5, 0], ["Pd", "2e", 0, 0.5, 0.5], ["Pd", "2h", 0.5, 0.5, 0.3401], ["Pd", "4i", 0, 0.5, 0.1805], ["Sn", "2g", 0, 0, 0.339]], "relaxed_in": "r²SCAN", "starting_structure": "a calculated one from the Alexandria database"}, "ground_state": {"method": "r²SCAN", "program": "dft", "energy_above_hull_meV_per_atom": 20, "magnetic_order": "none"}, "notes_on_the_results": {"notes": ["The free electrons' plasma energy is 2.83 eV (3.0 across c and 2.4 along c). The plasmon is given for light polarised across c, where the crystal conducts best. That polarisation's ε₁ first rises through zero at 0.48 eV, but with an ε₂ of 36 that is too damped to count as a plasmon. The lowest zero that is sharp, or has little loss, is the plasmon at 20.92 eV.", "Up to 8 eV, the mean ε₂ of the transitions between bands has a local peak of 51 at 1.2 eV. For light polarised across c, the ε₂ of the transitions between bands is already over 1 at 0.3 eV, the lowest energy that is looked at, so no onset is given. A clear window, in which it stays under 1 just above the plasmon, is looked for only where the plasmon lies under 5 eV.", "The absorption of a small sphere of it in water has no strong, clear peak between 0.5 and 5 eV, but rises to 60 μm² per μm³ by 5 eV. The sphere's plasmon needs ε₁ near −3.5 and a small ε₂.", "From 1.28 eV to 1.49 eV, ε₁ is negative for one polarisation and positive for another, and that is the widest of several such stretches. But to count as hyperbolic it has to be larger in size than ε₂ in both, and no such range is 0.05 eV wide. Within that stretch it comes nearest at 1.36 eV, where ε is 6.7 + 44i across c and −7.1 + 45i along c."]}, "run_times": {"this_property": ["r²SCAN single point with independent-particle optics (12 atoms, 288 k-points, 221 bands, k·p interpolation between the k-points): 3.3 min on 4 vCPUs (AMD EPYC)."]}}